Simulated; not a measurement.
{"formula": "Mg2Cu3Al2", "space_group": "R-3m", "property": "electric field gradients and quadrupole couplings", "method": {"name": "r²SCAN", "program": "dft", "known_error": "In our tests on 74 crystals, 83 quadrupole couplings of various elements lay typically 10% from the measured ones, and within 25% four times in five, though small ones can be far off."}, "notes": ["The gradients are for atoms at rest. Vzz is the tensor's principal value of largest size. A coupling is the size of eQVzz/h, for the isotope's tabulated quadrupole moment Q (Stone, IAEA, INDC(NDS)-0833, 2021). A site's number counts its element's sites in the structure's order."], "caution": "Some of these results are doubtful; see the notes after them.", "values": {"sites": {"Mg": {"Vzz_1e21_V_per_m2": -0.77, "asymmetry": 0.0, "isotope": "25Mg", "quadrupole_coupling_size_MHz": 3.69, "highest_NQR_line_MHz": 1.11}, "Cu1": {"Vzz_1e21_V_per_m2": -0.12, "asymmetry": 0.0, "Vzz_axis": "along c (towards a neighbouring Mg)", "isotope": "63Cu", "quadrupole_coupling_size_MHz": 0.65, "highest_NQR_line_MHz": 0.325}, "Cu2": {"Vzz_1e21_V_per_m2": -0.81, "asymmetry": 0.0, "Vzz_axis": "along c (towards a neighbouring Al)", "isotope": "63Cu", "quadrupole_coupling_size_MHz": 4.29, "highest_NQR_line_MHz": 2.14}, "Al": {"Vzz_1e21_V_per_m2": 1.04, "asymmetry": 0.0, "isotope": "27Al", "quadrupole_coupling_size_MHz": 3.7, "highest_NQR_line_MHz": 1.11}}}, "structure": {"cell": {"a": 4.173, "c": 21.614}, "sites": [["Mg", "6c", 0, 0, 0.1268], ["Cu", "3a", 0, 0, 0], ["Cu", "6c", 0, 0, 0.2594], ["Al", "6c", 0, 0, 0.3763]], "relaxed_in": "r²SCAN", "starting_structure": "a calculated one from the Alexandria database"}, "ground_state": {"method": "r²SCAN", "program": "dft", "energy_above_hull_meV_per_atom": 75, "magnetic_order": "none"}, "notes_on_the_results": {"notes": ["At Cu1, a coarser mesh of k-points changes the gradient by 27%.", "At Cu2, a coarser mesh of k-points changes the gradient by 12%.", "By Löwdin's projections, Cu1's d orbitals hold 9.74 electrons, and dxy + dx²−y² − (dxz + dyz)/2 − dz² is −0.04, with z along the axis of Vzz; Cu2's d orbitals hold 9.77 electrons, and dxy + dx²−y² − (dxz + dyz)/2 − dz² is −0.02, with z along the axis of Vzz. These counts move charge from anions to cations, so they compare only between sites with like neighbours, and to about 0.03 electron. A positive imbalance makes Vzz more positive, but uneven p orbitals, which aren't counted, often outweigh it.", "At Mg and Al, a coarser mesh of k-points may change the gradient by up to a quarter, or by 0.04 × 10²¹ V/m² where it is small."]}, "run_times": {"this_property": ["r²SCAN single point with electric field gradients (7 atoms, 4,000 k-points): 13 s on 16 vCPUs (AMD EPYC).", "r²SCAN single point with electric field gradients (7 atoms, 2,025 k-points): 24 s on 4 vCPUs (AMD EPYC).", "r²SCAN single point (7 atoms, 864 k-points): 15 s on 4 vCPUs (AMD EPYC).", "Together these used 6.1 vCPU-minutes."]}}